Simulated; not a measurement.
{"formula": "La3CoAlS7", "space_group": "P6_3", "property": "vacancy", "of": {"defect": "Co vacancy", "charge": 0}, "method": {"name": "r²SCAN supercell, relaxed in a fixed cell", "program": "dft", "known_error": "In 25 pure metals the vacancy's energy was 0.3 eV from the measured one on average and up to 1.1 eV off, and five vacancies other than O's in compounds with a gap were 0.2 to 1.1 eV too low; no alloy or metallic compound was checked, and of magnetic compounds only two oxides, whose O vacancies were 0.3 and 0.9 eV too high."}, "notes": ["Only the neutral defect was calculated, though in a crystal with a gap a charged one may cost less.", "The remaining notes are on the crystal's structure and ground state.", "r²SCAN can choose the wrong magnetic order, or give one to a crystal that really has none."], "caution": "Some of these results are doubtful; see the notes after them.", "values": {"formation_energy_with_its_atom_put_in_its_element_eV": null, "element_as": null, "change_of_net_moment_muB": null}, "structure": {"cell": {"a": 10.153, "c": 6.127}, "sites": [["La", "6c", 0.1438, 0.3742, 0], ["Co", "2a", 0, 0, 0.292], ["Al", "2b", "1/3", "2/3", 0.4225], ["S", "2b", "1/3", "2/3", 0.7845], ["S", "6c", 0.0891, 0.2271, 0.5612], ["S", "6c", 0.1003, 0.5792, 0.2786]], "relaxed_in": "r²SCAN", "starting_structure": "a calculated one from the Materials Project"}, "ground_state": {"method": "r²SCAN", "program": "dft", "energy_above_hull_meV_per_atom": 7, "magnetic_order": "antiferromagnetic"}, "notes_on_the_results": {"notes": ["Those differ slightly, which adds to the error of any difference between the runs, and can by itself fail a check.", "Its energy isn't settled. With the atom put back, the supercell doesn't return to the crystal's state, but stays 0.23 eV above it. It changes the moments of atoms over 5.2 Å away by up to 2.4 μB, so the supercell has left the crystal's magnetic state. In a supercell of 96 atoms that repeats every 10.2 Å, the calculation gave 0.78 eV for the vacancy on Co, against ferromagnetic fcc Co (space group Fm-3m, lower in r²SCAN than its usual form). Relaxed again without the vacancy, the supercell stays 0.23 eV above the undistorted crystal, so the vacancy is set against the undistorted one, with only 0.05 eV taken off for that. The cell's net moment changed by 3.00 μB. A lone vacancy's energy in this crystal may be very different, so nothing here counts as a value. A learned potential (PET-OMat) gave DFT its first guess. Eight further starting structures for DFT had a new bond between two of the vacancy's anions. Those gave no clearly lower form.", "The remaining notes are on the crystal's structure and ground state.", "In its magnetic order, a distortion shifts atoms by up to 0.04 Å, which is averaged out in the structure that is given.", "Without a U, the gap in r²SCAN of a compound with moments on an open d shell can be several times too narrow."]}, "run_times": {"this_property": ["The learned potential PET-OMat, relaxations of a supercell with a vacancy (95 atoms, 2 defect positions): 1.9 min on 16 vCPUs (AMD EPYC).", "r²SCAN relaxation in a fixed cell, 14 runs (9 k-points, spin-polarised): from 3.4 min (95 atoms, 8 steps) to 18 min (95 atoms, 19 steps) on 16 vCPUs (AMD EPYC), summing to 2.0 h.", "r²SCAN single point, 2 runs (95 atoms, 9 k-points, spin-polarised): 7.8 to 9.9 min each on 16 vCPUs (AMD EPYC).", "r²SCAN single point (95 atoms, 9 k-points, spin-polarised): 19 min on 32 vCPUs (Intel Xeon).", "r²SCAN relaxation in a fixed cell, 3 runs (95 atoms, 9 k-points, spin-polarised): from 9.8 min (2 steps) to 53 min (9 steps) on 16 vCPUs (AMD EPYC), summing to 92 min.", "r²SCAN single point, 8 runs (spin-polarised): from 23 s (48 atoms, 18 k-points) to 4.2 min (96 atoms, 32 k-points) on 16 vCPUs (AMD EPYC), summing to 16 min.", "r²SCAN single point, with its SCF unconverged (95 atoms, 9 k-points, spin-polarised): 18 min on 16 vCPUs (AMD EPYC).", "Together these used 80 vCPU-hours.", "Its runs, timed or not, include those on the perfect crystal, but not any shared ones behind its element's energy."]}}